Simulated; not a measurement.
{"formula": "Ni5Au", "space_group": "Cmmm", "property": "relaxed structure and formation energy", "method": {"name": "r²SCAN", "program": "our DFT code", "known_error": "On magnetic metals in our tests, it missed measured formation enthalpies by 0.08 eV per atom and volumes by 2% on average. Its competing phases and elements may have used any of our builds. Put on one zero, their energies agreed within 0.13 meV per atom in nine of ten, but about one magnetic run in fifty ended in another state."}, "notes": ["A learned potential took the relaxation's first steps, and DFT finished it. No distortion of lower symmetry was looked for, except any that an order of spins or orbitals brings, so the crystal may be unstable against one.", "The values with spin–orbit coupling rest on a further run, with no atom moved and the spins started along c. All the others leave it out. In our tests on six compounds, our DFT code and VASP differed by 0.01 eV per atom on average in the coupling's effect on the formation energy.", "The hull is built from a list of measured and predicted phases of these elements, in the same method. Most of those were relaxed by a learned potential and then loosely by DFT, which in a few left the potential's cell as it was.", "In our tests the cohesive energies of 22 transition metals missed by 0.4 eV per atom on average, and a compound carries its elements' errors in proportion.", "The states at the Fermi level are averaged over about 0.1 eV.", "A label such as Ni1 counts that element's sites, in the structure's order.", "The formation energy is relative to ferromagnetic fcc Ni and fcc Au.", "Our list of phases has no other structure of this formula, so none was compared.", "r²SCAN can give a metal moments that are too large, or that the real one lacks, and can choose the wrong order."], "structure": {"cell": {"a": 3.605, "b": 10.812, "c": 3.608}, "sites": [["Ni", "2a", 0, 0, 0], ["Ni", "4i", 0, 0.3255, 0], ["Ni", "4j", 0, 0.1746, 0.5], ["Au", "2c", 0.5, 0, 0.5]], "relaxed_in": "r²SCAN", "before_relaxation": {"source": "a calculated one from the Alexandria database", "space_group": "Cmmm", "cell": {"a": 3.653, "b": 10.89, "c": 3.658}, "sites": [["Ni", "2a", 0, 0, 0], ["Ni", "4i", 0, 0.3258, 0], ["Ni", "4j", 0, 0.174, 0.5], ["Au", "2c", 0.5, 0, 0.5]]}}, "values": {"formation_energy_eV_per_atom": 0.082, "energy_above_hull_meV_per_atom": 82, "cohesive_energy_eV_per_atom": 4.37, "band_gap_eV": 0.0, "states_at_fermi_level_per_eV_per_atom": 1.36, "unenhanced_sommerfeld_coefficient_mJ_per_K2_per_mol_of_atoms": 3.2, "density_g_per_cm3": 11.58, "volume_Å3_per_atom": 11.72, "magnetic_order": "ferromagnetic", "kind_of_order_is_decided_in_this_method": true, "net_moment_μB_per_formula_unit": 3.7, "formation_energy_with_spin_orbit_eV_per_atom": 0.068, "band_gap_with_spin_orbit_eV": 0.0, "states_at_fermi_level_with_spin_orbit_per_eV_per_atom": 1.37, "dimensions_of_bonding": 3, "is_polar": false, "nearest_neighbours_Å": {"Ni–Ni": 2.43, "Ni–Au": 2.55}, "neighbours": {"Ni1": "4 Au at 2.55 Å and 8 Ni at 2.61 Å [cuboctahedron]", "Ni2": "10 Ni (4 at 2.43, 4 at 2.55 and 2 at 2.61 Å) and 2 Au at 2.61 Å [cuboctahedron]", "Ni3": "10 Ni (4 at 2.43, 4 at 2.55 and 2 at 2.61 Å) and 2 Au at 2.61 Å [cuboctahedron]", "Au": "12 Ni (4 at 2.55 and 8 at 2.61 Å) [cuboctahedron]"}, "shortest_distances_of_other_pairs_Å": {"Au–Au": 3.61}, "lowest_mixture_of_other_formulas": [{"formula": "Ni", "share_of_atoms": 0.833}, {"formula": "Au", "share_of_atoms": 0.167}], "energy_above_that_mixture_meV_per_atom": 82}, "run_times": {"relaxation_and_ground_state": ["The learned potential PET-OMat, first guess at the structure, which DFT may not use (6 atoms): 7 s on 4 vCPUs (AMD EPYC).", "Our DFT code, r²SCAN single point, 15 runs: from 8 s (6 atoms, 480 k-points, light settings) to 81 s (12 atoms, 240 k-points, spin-polarised, light settings) on 4 vCPUs (Intel Xeon), summing to 7.8 min.", "Our DFT code, r²SCAN single point, 8 runs (12 atoms, spin-polarised): from 11 s (240 k-points, light settings) to 1.8 min (640 k-points) on 16 vCPUs (Intel Xeon), summing to 5.2 min.", "Our DFT code, r²SCAN relaxation, 4 runs (spin-polarised): from 10 s (6 atoms, 540 k-points, 5 steps) to 95 s (12 atoms, 616 k-points, 6 steps) on 16 vCPUs (Intel Xeon), summing to 2.8 min.", "Our DFT code, r²SCAN single point, with its SCF unconverged, 5 runs (12 atoms, spin-polarised, light settings): from 7.3 min (240 k-points) to 19 min (300 k-points) on 4 vCPUs (Intel Xeon), summing to 59 min.", "Our DFT code, r²SCAN single point, 12 runs (12 atoms, spin-polarised, light settings): from 19 s (240 k-points) to 6.3 min (300 k-points) on 16 vCPUs (Intel Xeon), summing to 37 min.", "Our DFT code, r²SCAN single point with band energies (6 atoms, 1,344 k-points, bands at 485 k-points, spin-polarised): 19 s on 16 vCPUs (Intel Xeon).", "Our DFT code, r²SCAN single point with density of states (6 atoms, 288 k-points, 2,304-point k-mesh for the density of states, spin-polarised): 18 s on 16 vCPUs (Intel Xeon).", "Our DFT code, r²SCAN+SOC single point with density of states (6 atoms, 288 k-points, 2,304-point k-mesh for the density of states): 27 s on 16 vCPUs (Intel Xeon).", "Together these used 17 vCPU-hours."]}}